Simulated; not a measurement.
{"material": "amorphous SiO₂/largely crystalline HfO₂ with an oxide layer of 75% Al and 25% P", "family": "dipole layers between amorphous silica and largely crystalline hafnia", "design": {"dopant": "Al", "codopant": "P", "share": 25}, "added_cations_1e14_per_cm2": {"Al": 5.44, "P": 1.81}, "method": "Learned potentials made this structure. NEP89 quenched the two films, and PET-MAD relaxed them, and then, with every mass set to 25 u, melted the middle of the stack at 5000 K, held it at 3200 K for 4.5 ps, cooled it to 1400 K in 9 ps and then to 100 K, and relaxed it. r²SCAN at 500 eV (PAW, Γ point, dipole correction) then relaxed it for up to 12 steps, towards 0.12 eV/Å. Atoms tagged 0 stayed where the potentials put them, and those tagged 2 moved as one body. The undoped stacks' and crystalline oxides' values were calculated beforehand in the DFT code, with the same PAW files. A threshold shift is the vacuum step of a blank, which is the same stack with a layer of HfO₂, less this stack's. In trials with P alone, no chain of bonds joined the silica to the hafnia in 3 of 16 cells. The shift of such a cell is that of two separate faces with the oxide between them, and not of a bonded gate stack.", "check_against_measurements": "This method missed its check: for six elements, differences between mean shifts were 0.32 V off, where 0.25 was allowed and predicting no change gives 0.44. That supports a large change's direction, and not its size. The other quantities are unchecked. Measured with Al alone, in other stacks: +40 mV for each 10¹⁴/cm² (Suarez-Segovia et al., IEEE Electron Device Letters), and +0.12 V for 0.56 nm of its oxide (Zheng et al., IEEE Transactions on Electron Devices, 2022). No measured shift was compared for P.", "limits": "There is no silicon channel, gate metal or fixed charge, and the layer was put at the interface by hand. The potentials have no explicit long-range electrostatics. PET-MAD's energies favour large dipoles more than r²SCAN's do, so it probably exaggerates differences between layers. The slab's free faces can set its gap. The melt's height is fixed by an assumed volume for each oxide, which the added thickness mostly repeats.", "note": "This is one small glass. Its step scatters from glass to glass by 0.6 to 1.2 V, depending on the layer, so only the mean of many is a prediction. A state's shares are as the DFT code divides it among the atoms, and another division would give other shares.", "zero_of_the_shifts": "The blank only adds HfO₂ to HfO₂, which should shift nothing, yet its vacuum step lies 0.26 ± 0.05 V from that of the stack with no layer, for an unknown cause. So the zero of these shifts is unsure by about that much, and those from the blank were mostly more negative than the measured ones.", "threshold_shift_of_all_cells_V": {"mean": 0.041, "standard_error": 0.094, "cells": 127, "mean_from_the_stack_with_no_layer": 0.302}, "r2SCAN": {"vacuum_step_hafnia_less_silica_eV": -1.089, "slab_gap_eV": 4.188, "highest_filled_state_shares": {"O": 0.96, "Si": 0.0, "Hf": 0.04, "Al": 0.0, "P": 0.0}, "lowest_empty_state_shares": {"O": 0.47, "Si": 0.0, "Hf": 0.53, "Al": 0.0, "P": 0.0}, "threshold_shift_V": 0.322, "largest_force_left_eV_per_angstrom": 0.053, "dopants": {"Al": {"effective_coordination_number": 4.17, "oxygen_bond_angstrom": 1.814, "share_of_its_oxygens_on_Si": 0.29, "share_of_its_oxygens_on_Hf": 0.62}, "P": {"effective_coordination_number": 3.97, "oxygen_bond_angstrom": 1.541, "share_of_its_oxygens_on_Si": 0.0, "share_of_its_oxygens_on_Hf": 0.75}}, "Si_O_Si_bridges": 44, "oxygens_on_one_Si": 8, "O_O_bonds": 0}, "structure_from_the_learned_potentials": {"cell_angstrom": [10.5, 10.5, 29.0], "elements": "O Si Si O O Si Si O O Si O O O O O O Si Si O O O O O Si O O O O O Si O O Si Si Si O O O O O Si O Si O O Si O Si O O O O O O Si Si Si O Si O Si O O O O O Si Si Si O O O O O Hf O O O O O Hf O Hf O Hf O O O O Hf O O O O O Hf O Hf Hf O Hf O O Hf Hf O O O O Hf O O Hf O O Hf Hf O Hf Hf O Hf Hf O O O Hf O O O O Hf O Hf O O Hf Hf O O O O O O Al O O O Al Al O Al Al Al O O O P O O O O O O O P", "tags": "1000100101101101111100110000111110100111001011001001100111001011001001112222122121212212112222211222212112121122122112121111112121122112221111111111111111111111111111", "positions_angstrom": [[1.454, 3.152, 10.992], [0.858, 0.258, 6.573], [0.683, 7.931, 6.225], [0.767, 7.976, 7.855], [7.342, 2.962, 12.817], [5.648, 7.048, 6.479], [1.409, 3.101, 6.638], [10.245, 5.527, 15.3], [6.904, 7.275, 5.427], [3.808, 0.884, 11.578], [0.049, 9.773, 12.008], [8.52, 2.298, 8.1], [4.181, 2.0, 12.734], [9.859, 2.206, 15.329], [2.857, 6.079, 7.945], [2.65, 10.433, 12.222], [2.398, 6.491, 12.062], [6.09, 2.876, 15.914], [9.033, 7.71, 11.241], [1.886, 8.992, 10.198], [10.346, 3.455, 6.38], [1.143, 9.414, 5.691], [0.17, 1.491, 17.514], [9.316, 9.289, 11.048], [4.306, 6.373, 5.824], [8.108, 4.556, 6.879], [7.948, 8.412, 7.512], [8.141, 2.042, 5.627], [7.976, 10.159, 11.378], [7.723, 2.638, 9.461], [8.501, 5.199, 11.794], [2.179, 6.205, 10.469], [5.195, 6.062, 11.457], [8.178, 8.204, 5.891], [6.589, 0.032, 10.615], [1.36, 10.481, 8.096], [1.685, 6.778, 5.697], [3.261, 1.532, 10.168], [6.386, 9.38, 9.504], [1.736, 7.883, 12.556], [8.206, 0.493, 6.181], [6.148, 6.028, 7.628], [8.624, 3.611, 12.08], [6.993, 0.261, 7.276], [1.847, 2.916, 13.789], [1.586, 9.292, 11.78], [1.627, 2.932, 8.225], [8.802, 3.104, 6.704], [9.9, 9.492, 9.545], [5.395, 8.51, 7.209], [6.852, 3.969, 9.13], [8.806, 2.882, 10.631], [4.709, 6.244, 9.909], [9.749, 0.4, 6.695], [2.838, 5.842, 6.351], [2.407, 2.86, 9.686], [8.07, 6.458, 10.896], [5.311, 4.548, 11.94], [6.639, 9.308, 7.944], [1.596, 1.596, 6.005], [1.16, 3.678, 12.496], [2.412, 4.269, 6.065], [6.592, 6.876, 11.447], [6.704, 1.486, 9.93], [9.667, 7.594, 5.702], [8.064, 9.692, 5.186], [3.297, 5.659, 9.421], [0.899, 9.18, 8.946], [7.376, 5.182, 8.196], [8.187, 6.105, 9.293], [10.078, 3.503, 12.83], [3.466, 4.058, 9.542], [4.603, 6.587, 22.003], [4.273, 8.336, 23.814], [3.124, 10.087, 23.388], [7.082, 4.837, 23.767], [7.502, 5.086, 18.262], [9.526, 8.34, 23.811], [7.124, 10.09, 21.808], [5.394, 3.476, 17.283], [0.461, 1.337, 22.281], [4.52, 9.646, 17.505], [5.717, 4.836, 22.289], [8.481, 7.558, 19.48], [3.127, 3.086, 23.385], [1.83, 4.842, 23.764], [4.201, 3.282, 19.386], [7.13, 6.581, 21.806], [7.001, 10.074, 18.616], [8.037, 0.469, 19.985], [4.6, 3.087, 21.995], [4.599, 10.09, 22.003], [9.852, 6.59, 21.998], [1.828, 1.337, 23.754], [9.525, 4.842, 23.814], [1.466, 10.08, 19.525], [3.199, 8.761, 19.537], [8.38, 6.587, 23.391], [5.715, 1.339, 22.292], [9.523, 1.333, 23.809], [8.379, 3.088, 23.396], [4.012, 6.001, 18.295], [1.875, 3.091, 21.801], [10.286, 3.035, 18.996], [3.362, 4.206, 17.667], [7.131, 3.088, 21.81], [5.957, 1.313, 20.124], [9.851, 3.091, 22.006], [0.567, 1.431, 20.179], [8.443, 5.252, 16.45], [9.845, 10.087, 21.993], [7.084, 8.337, 23.76], [0.795, 3.749, 15.619], [1.875, 10.084, 21.8], [1.879, 6.587, 21.801], [6.259, 3.298, 19.21], [6.719, 6.662, 19.516], [4.27, 1.342, 23.813], [4.789, 10.034, 19.443], [3.127, 6.586, 23.389], [1.828, 3.425, 18.832], [3.214, 7.746, 17.744], [10.339, 6.722, 19.369], [6.692, 7.681, 17.6], [10.398, 4.834, 20.07], [9.53, 10.016, 19.04], [0.466, 4.841, 22.286], [1.844, 9.782, 17.645], [1.832, 8.339, 23.758], [9.988, 4.078, 17.311], [0.568, 8.348, 20.226], [8.378, 10.086, 23.39], [7.081, 1.341, 23.768], [8.5, 8.969, 17.708], [6.331, 9.032, 15.557], [4.272, 4.833, 23.808], [0.465, 8.341, 22.283], [5.713, 8.338, 22.289], [9.611, 7.177, 17.209], [5.723, 8.327, 20.174], [1.396, 6.881, 18.148], [8.276, 2.348, 19.269], [3.163, 0.856, 19.802], [6.141, 1.282, 16.078], [3.353, 2.134, 14.591], [3.986, 6.685, 12.371], [9.062, 10.405, 16.36], [1.67, 5.214, 12.755], [5.167, 10.354, 16.012], [2.744, 2.56, 20.104], [1.993, 5.218, 16.395], [2.116, 9.814, 15.912], [5.612, 3.199, 12.928], [0.833, 6.671, 16.367], [7.448, 3.705, 15.715], [0.783, 0.243, 15.329], [4.654, 7.271, 16.119], [6.123, 7.592, 16.115], [3.574, 0.306, 15.214], [5.2, 0.052, 11.444], [5.029, 3.137, 14.658], [7.072, 6.577, 15.472], [2.692, 2.836, 16.133], [1.982, 8.016, 15.872], [5.97, 4.927, 20.241], [10.181, 0.959, 16.148]]}, "structure_after_r2SCAN": {"cell_angstrom": [10.5, 10.5, 29.0], "elements": "O Si Si O O Si Si O O Si O O O O O O Si Si O O O O O Si O O O O O Si O O Si Si Si O O O O O Si O Si O O Si O Si O O O O O O Si Si Si O Si O Si O O O O O Si Si Si O O O O O Hf O O O O O Hf O Hf O Hf O O O O Hf O O O O O Hf O Hf Hf O Hf O O Hf Hf O O O O Hf O O Hf O O Hf Hf O Hf Hf O Hf Hf O O O Hf O O O O Hf O Hf O O Hf Hf O O O O O O Al O O O Al Al O Al Al Al O O O P O O O O O O O P", "tags": "1000100101101101111100110000111110100111001011001001100111001011001001112222122121212212112222211222212112121122122112121111112121122112221111111111111111111111111111", "positions_angstrom": [[1.51, 3.184, 10.953], [0.858, 0.258, 6.573], [0.683, 7.931, 6.225], [0.767, 7.976, 7.855], [7.429, 2.955, 12.759], [5.648, 7.048, 6.479], [1.409, 3.101, 6.638], [10.532, 5.806, 15.181], [6.904, 7.275, 5.427], [3.848, 0.915, 11.566], [0.076, 9.783, 12.013], [8.52, 2.298, 8.1], [4.277, 2.069, 12.665], [10.089, 2.506, 15.238], [2.857, 6.079, 7.945], [2.678, 10.476, 12.212], [2.434, 6.518, 12.048], [6.338, 3.165, 15.75], [9.076, 7.714, 11.231], [1.895, 9.007, 10.194], [10.346, 3.455, 6.38], [1.143, 9.414, 5.691], [0.485, 1.812, 17.385], [9.343, 9.295, 11.058], [4.306, 6.373, 5.824], [8.108, 4.556, 6.879], [7.948, 8.412, 7.512], [8.141, 2.042, 5.627], [7.994, 10.149, 11.387], [7.737, 2.65, 9.46], [8.537, 5.218, 11.782], [2.199, 6.219, 10.46], [5.232, 6.098, 11.41], [8.178, 8.204, 5.891], [6.614, 0.03, 10.623], [1.36, 10.481, 8.096], [1.685, 6.778, 5.697], [3.304, 1.545, 10.146], [6.406, 9.388, 9.503], [1.79, 7.914, 12.544], [8.206, 0.493, 6.181], [6.148, 6.028, 7.628], [8.701, 3.629, 12.033], [6.993, 0.261, 7.276], [1.992, 2.997, 13.724], [1.617, 9.323, 11.776], [1.627, 2.932, 8.225], [8.802, 3.104, 6.704], [9.907, 9.506, 9.549], [5.395, 8.51, 7.209], [6.852, 3.969, 9.13], [8.862, 2.914, 10.578], [4.717, 6.303, 9.878], [9.749, 0.4, 6.695], [2.838, 5.842, 6.351], [2.454, 2.872, 9.657], [8.1, 6.475, 10.886], [5.398, 4.571, 11.816], [6.639, 9.308, 7.944], [1.596, 1.596, 6.005], [1.23, 3.704, 12.455], [2.412, 4.269, 6.065], [6.625, 6.915, 11.421], [6.736, 1.492, 9.955], [9.667, 7.594, 5.702], [8.064, 9.692, 5.186], [3.317, 5.676, 9.414], [0.899, 9.18, 8.946], [7.376, 5.182, 8.196], [8.196, 6.105, 9.285], [10.156, 3.52, 12.756], [3.507, 4.074, 9.51], [4.91, 6.932, 21.85], [4.58, 8.681, 23.661], [3.431, 10.432, 23.236], [7.389, 5.182, 23.615], [7.758, 5.386, 18.086], [9.833, 8.685, 23.659], [7.431, 10.435, 21.656], [5.666, 3.801, 17.113], [0.768, 1.682, 22.129], [4.816, 9.938, 17.372], [6.024, 5.181, 22.137], [8.756, 7.849, 19.304], [3.434, 3.431, 23.233], [2.136, 5.187, 23.612], [4.52, 3.624, 19.24], [7.437, 6.926, 21.654], [7.289, 10.397, 18.465], [8.324, 0.8, 19.826], [4.907, 3.432, 21.842], [4.906, 10.434, 21.851], [10.159, 6.935, 21.846], [2.135, 1.682, 23.602], [9.832, 5.187, 23.662], [1.756, 10.422, 19.377], [3.494, 9.099, 19.404], [8.687, 6.932, 23.239], [6.022, 1.684, 22.14], [9.83, 1.678, 23.657], [8.686, 3.433, 23.244], [4.356, 6.329, 18.181], [2.182, 3.436, 21.649], [10.58, 3.377, 18.887], [3.665, 4.535, 17.535], [7.438, 3.432, 21.657], [6.26, 1.648, 19.972], [10.158, 3.436, 21.853], [0.831, 1.758, 20.035], [8.702, 5.551, 16.285], [10.152, 10.432, 21.84], [7.391, 8.682, 23.607], [1.069, 4.038, 15.552], [2.182, 10.429, 21.648], [2.186, 6.931, 21.649], [6.583, 3.651, 19.04], [6.972, 6.992, 19.348], [4.576, 1.686, 23.661], [5.079, 10.371, 19.301], [3.434, 6.931, 23.237], [2.126, 3.763, 18.702], [3.507, 8.049, 17.623], [10.635, 7.061, 19.23], [6.959, 8.002, 17.441], [10.697, 5.172, 19.936], [9.798, 10.324, 18.893], [0.773, 5.186, 22.134], [2.124, 10.069, 17.51], [2.139, 8.684, 23.606], [10.244, 4.392, 17.197], [0.862, 8.687, 20.071], [8.686, 10.431, 23.238], [7.388, 1.686, 23.616], [8.778, 9.276, 17.561], [6.602, 9.34, 15.392], [4.579, 5.178, 23.656], [0.772, 8.686, 22.131], [6.02, 8.683, 22.137], [9.917, 7.493, 17.066], [6.025, 8.667, 20.023], [1.701, 7.166, 18.02], [8.57, 2.676, 19.113], [3.448, 1.207, 19.637], [6.428, 1.579, 15.981], [3.532, 2.327, 14.523], [4.024, 6.671, 12.354], [9.377, 10.693, 16.226], [1.691, 5.254, 12.74], [5.456, 10.65, 15.89], [3.072, 2.914, 19.955], [2.287, 5.525, 16.264], [2.382, 10.09, 15.784], [5.716, 3.239, 12.807], [1.117, 6.966, 16.234], [7.673, 4.033, 15.52], [1.085, 0.574, 15.202], [4.935, 7.566, 15.963], [6.399, 7.904, 15.956], [3.839, 0.566, 15.122], [5.217, 0.046, 11.437], [5.209, 3.323, 14.532], [7.363, 6.902, 15.317], [2.953, 3.138, 16.035], [2.257, 8.307, 15.737], [6.284, 5.254, 20.097], [10.474, 1.268, 16.029]]}, "run_times": ["melt and quench of 2 cells with the learned potential PET-MAD, 64 runs (166 atoms): 2,057 to 5,194 s each on 4 vCPUs (AMD EPYC, Intel Xeon).", "r²SCAN relaxation, 127 runs (166 atoms): 99 to 726 s each on 16 vCPUs (AMD EPYC, Intel Xeon).", "HSE06 single point, 4 runs (166 atoms): 439 to 823 s each on 16 vCPUs (AMD EPYC, Intel Xeon)."]}